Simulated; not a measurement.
{"formula": "Si", "crystal": "Si", "space_group": "Fd-3m", "property": "how much a point defect lowers the lattice thermal conductivity", "of": {"defect": "S on Si's site", "site": "8a (0.125, 0.125, 0.125)", "charge": 1, "unpaired_electrons": 1, "guest's_distance_from_that_site_in_r²SCAN_Å": 0.0, "masses_amu": {"S": 32.1, "Si": 28.1}, "1e20_per_cm3_as_percent_of_the_atoms": 0.2}, "series": ["Defects on Si's site in Si, at a charge of +1, as scatterers of heat", "S on Si's site in Si, at each charge, as a scatterer of heat", "S on Si's site in different crystals, at a charge of +1, as a scatterer of heat"], "method": {"programs": "VASP 6.6.1 for the forces, phono3py 4.13 for three-phonon scattering and the Boltzmann equation, FourPhonon 1.3 for four-phonon scattering, and our own scripts for the sum over the three lowest branches, isotope scattering (by Tamura's formula), relaxations, force constants and T-matrix", "steps": ["The defect's spin and starting structure were taken from a separate search of ours in VASP, among several structures. By that search's energies in r²SCAN, set against HSE06's band edges, this is its stable charge for Fermi levels from 0.41 to 0.83 eV above the valence-band top, in a gap of 1.14 eV.", "It was relaxed in r²SCAN in supercells of 64 and 216 sites, and from r²SCAN's structure in HSE06 and in PBEsol in 64, each at that method's own lattice constants, in a uniform background charge, with its spin held. Since one k-point can distort a defect in the small supercell, r²SCAN relaxed it there with 4 symmetric ones, and the force that one alone then leaves was taken out of the other two methods' relaxations. Its distances and stretching constants are given for the large supercell in r²SCAN, and for the small one in the other two. ", "In each of those, force constants were calculated for the guest and its first neighbours, and for any far-moved or spin-bearing atoms and their neighbours, by moves of ±0.02 Å, with symmetry used for equivalent atoms. In r²SCAN's small supercell that was done for the nearest 17 atoms, out to about the second neighbours, and every method takes the outer ones' part from there. HSE06 and PBEsol take the change from the small supercell to the large one from r²SCAN. Further out, to about 11 Å, the change in the force constants comes from the defect's strain and the pure crystal's third-order constants.", "Each phonon's rate of scattering is the T-matrix's, which holds to all orders for one defect in an endless crystal (after Mingo and others, 2010). It's averaged over the defect's orientations, multiplied by the concentration, and added to the phonon's other rates. A rate that is given for a frequency is a weighted mean over the phonons within about 12% of it, each scaled to it as the fourth power (or within about 20% and as the square, for the pure crystal's). So near a sharp resonance it can be far from the rate at that very frequency. Mass and bonds interfere, so their separate parts don't add up to the whole. A resonance here is a frequency at which one scattering channel's phase shift rises through an odd multiple of π/2, where that channel scatters as strongly as it can. It may be sharp or very broad, and is counted only if the shift goes on by at least 0.1π before it falls back. The shifts are found with the crystal's spectrum smoothed over about 0.2% of its highest frequency, so a resonance that needs a sharper feature of that spectrum, such as a flat band's edge, isn't counted. In 200 tests on coarser grids of frequencies and wavevectors, 96% gave the same result within 3%. In the others the lowest resonance moved by up to 60%, or was found on only one grid.", "The pure crystal was relaxed in each method, at 0 K and with no thermal expansion. HSE06's was relaxed in r²SCAN with the hybrid's change in the forces and stress added, as found in a supercell of 64 atoms.", "Its harmonic force constants come from moving each atom by ±0.02 Å, in r²SCAN in a supercell of 216 atoms. HSE06's and PBEsol's are those, plus the method's own difference from r²SCAN in 64 atoms. Each supercell has one k-point, away from Γ, and a cutoff of 420 eV.", "Its third- and fourth-order constants were fitted to the forces in small, randomly shaken supercells, in r²SCAN and in PBEsol. HSE06 has no fit of its own. It takes r²SCAN's, with the third order multiplied by 1.02, the ratio of the two methods' cubic forces in one shaken supercell.", "The conductivity is the lattice's alone, with three-phonon, four-phonon and natural isotope scattering, and is a mean over directions unless one is named. Relaxation times were summed over a mesh of 29,791 wavevectors, except in the three lowest branches, which our own script summed over 6,000 distinct ones that crowd towards Γ. There the three- and four-phonon rates are interpolated, with the three-phonon ones near Γ calculated on meshes two and four times as fine. For longer waves than were calculated, both are taken to fall as the square of the frequency. What the full solution of the Boltzmann equation adds to the relaxation times' result was taken from a mesh of 9,261 wavevectors, and the tunnelling between branches was added."], "known_error": "This method missed our pass mark against measurements at 300 K. For 11 impurities that give few free carriers, r²SCAN's added thermal resistivity is typically off by a factor of 1.6, either way, where the mark was 1.5. The worst three are off by 2.5 to 3, and the conductivity itself typically by 22%. Of 21 pairs of their samples that differ clearly, 15 are in the right order. A twelfth impurity gave no result. It's much worse for dopants that give free carriers. For five in Si, 3C-SiC and GaN, the measured added resistivity is typically four times r²SCAN's, and can be far more, probably because the carriers' own scattering is left out. So these values aren't those of a crystal with that many free carriers. The change in the force constants is cut off beyond the nearest atoms, in every method alike. Against r²SCAN's own forces for a frozen sound wave, on ten dopants, that put the bonds' part of the scattering off by about 10% in the middle of the acoustic band, and by a typical factor of 1.5 (2.7 at worst) at the lowest frequencies tested, either way. Against published calculations of 12 defects, r²SCAN's added resistivity is within 40% for nine. For three shallow dopants it's about two to four times smaller than theirs, which we haven't explained."}, "results": {"r²SCAN": {"mean_conductivity_at_300_K_without_free_carriers_W_per_m_K": {"pure": 159, "1e17 per cm³": 158, "1e18 per cm³": 153, "1e19 per cm³": 124, "1e20 per cm³": 62.2, "1e21 per cm³": 18.9}, "defects_per_cm3_that_lower_it_by": {"a tenth": 3.2e+18, "half": 5.4e+19}, "with_1e20_defects_per_cm3": {"fall_at_300_K_percent": 61, "added_thermal_resistivity_at_300_K_m_K_per_kW": 9.8, "conductivity_at_300_K_with_part_of_the_scattering_W_per_m_K": {"the change of mass alone": 157, "the change of the bonds alone": 63.2}, "other_conductivities_W_per_m_K": {"at 200 K": {"pure": 285, "with_defects": 84.0}, "at 400 K": {"pure": 110, "with_defects": 50.7}, "at 600 K": {"pure": 67.1, "with_defects": 37.1}, "with boundaries that limit free paths to 20 nm, at 300 K": {"pure": 17.9, "with_defects": 13.1}, "with boundaries that limit free paths to 100 nm, at 300 K": {"pure": 46.2, "with_defects": 23.5}, "with boundaries that limit free paths to 1000 nm, at 300 K": {"pure": 95.0, "with_defects": 34.6}}, "below_which_half_of_the_heat_is_carried_by_relaxation_times_at_300_K": {"frequency_THz": {"pure": 3.1}, "free_path_nm": {"pure": 370}}, "mean_scattering_rates_of_phonons_at_300_K_per_ns": {"1 THz": {"by_their_mass_alone": 0.00053, "in_the_pure_crystal": 0.95}, "1.5 THz": {"by_their_mass_alone": 0.0029}, "2 THz": {"by_their_mass_alone": 0.01, "in_the_pure_crystal": 5.5}, "3 THz": {"by_their_mass_alone": 0.088, "in_the_pure_crystal": 14}, "4 THz": {"in_the_pure_crystal": 41}, "6 THz": {"by_their_mass_alone": 1.0, "in_the_pure_crystal": 53}}}, "lowest_resonance": {"frequency_THz": 6.8}, "the_guest's_neighbours": [{"to": "4 Si", "distance_Å": 2.45, "stretching_constant_eV_per_Å2": 0.5}], "Si's_neighbours_in_the_pure_crystal": [{"to": "4 Si", "distance_Å": 2.36, "stretching_constant_eV_per_Å2": 7.8}], "principal_stiffnesses_against_moving_that_atom_alone_eV_per_Å2": {"S": [5.1, 5.1, 5.1], "Si in the pure crystal": [13.8, 13.8, 13.8]}}, "HSE06": {"mean_conductivity_at_300_K_without_free_carriers_W_per_m_K": {"pure": 167, "1e17 per cm³": 167, "1e18 per cm³": 161, "1e19 per cm³": 132, "1e20 per cm³": 67.0, "1e21 per cm³": 20.3}, "defects_per_cm3_that_lower_it_by": {"a tenth": 3.3e+18, "half": 5.7e+19}, "with_1e20_defects_per_cm3": {"fall_at_300_K_percent": 60, "added_thermal_resistivity_at_300_K_m_K_per_kW": 9.0, "conductivity_at_300_K_with_part_of_the_scattering_W_per_m_K": {"the change of mass alone": 166, "the change of the bonds alone": 68.0}, "other_conductivities_W_per_m_K": {"at 200 K": {"pure": 302, "with_defects": 90.9}, "at 400 K": {"pure": 116, "with_defects": 54.5}, "at 600 K": {"pure": 70.9, "with_defects": 39.9}, "with boundaries that limit free paths to 20 nm, at 300 K": {"pure": 18.1, "with_defects": 13.3}, "with boundaries that limit free paths to 100 nm, at 300 K": {"pure": 46.6, "with_defects": 24.2}, "with boundaries that limit free paths to 1000 nm, at 300 K": {"pure": 97.0, "with_defects": 36.2}}, "below_which_half_of_the_heat_is_carried_by_relaxation_times_at_300_K": {"frequency_THz": {"pure": 3.0}, "free_path_nm": {"pure": 440}}, "mean_scattering_rates_of_phonons_at_300_K_per_ns": {"1 THz": {"by_their_mass_alone": 0.00052, "in_the_pure_crystal": 0.88}, "1.5 THz": {"by_their_mass_alone": 0.0028, "in_the_pure_crystal": 2.3}, "2 THz": {"by_their_mass_alone": 0.01, "in_the_pure_crystal": 5.0}, "3 THz": {"by_their_mass_alone": 0.087, "in_the_pure_crystal": 13}, "4 THz": {"in_the_pure_crystal": 39}, "6 THz": {"by_their_mass_alone": 0.98, "in_the_pure_crystal": 56}}}, "lowest_resonance": {"frequency_THz": 7.1}, "the_guest's_neighbours": [{"to": "4 Si", "distance_Å": 2.43, "stretching_constant_eV_per_Å2": 0.8}], "Si's_neighbours_in_the_pure_crystal": [{"to": "4 Si", "distance_Å": 2.35, "stretching_constant_eV_per_Å2": 8.1}], "principal_stiffnesses_against_moving_that_atom_alone_eV_per_Å2": {"S": [5.6, 5.6, 5.6], "Si in the pure crystal": [14.3, 14.3, 14.3]}}, "PBEsol": {"mean_conductivity_at_300_K_without_free_carriers_W_per_m_K": {"pure": 127, "1e17 per cm³": 127, "1e18 per cm³": 125, "1e19 per cm³": 110, "1e20 per cm³": 66.0, "1e21 per cm³": 22.6}, "defects_per_cm3_that_lower_it_by": {"a tenth": 6.7e+18, "half": 1.1e+20}, "with_1e20_defects_per_cm3": {"fall_at_300_K_percent": 48, "added_thermal_resistivity_at_300_K_m_K_per_kW": 7.3, "conductivity_at_300_K_with_part_of_the_scattering_W_per_m_K": {"the change of mass alone": 126, "the change of the bonds alone": 66.8}, "other_conductivities_W_per_m_K": {"at 200 K": {"pure": 231, "with_defects": 94.2}, "at 400 K": {"pure": 87.3, "with_defects": 51.5}, "at 600 K": {"pure": 52.9, "with_defects": 36.0}, "with boundaries that limit free paths to 20 nm, at 300 K": {"pure": 15.3, "with_defects": 12.0}, "with boundaries that limit free paths to 100 nm, at 300 K": {"pure": 36.2, "with_defects": 22.2}, "with boundaries that limit free paths to 1000 nm, at 300 K": {"pure": 73.1, "with_defects": 35.5}}, "below_which_half_of_the_heat_is_carried_by_relaxation_times_at_300_K": {"frequency_THz": {"pure": 2.6}, "free_path_nm": {"pure": 540}}, "mean_scattering_rates_of_phonons_at_300_K_per_ns": {"1 THz": {"by_their_mass_alone": 0.00066, "in_the_pure_crystal": 1.1}, "1.5 THz": {"by_their_mass_alone": 0.0037, "in_the_pure_crystal": 2.8}, "2 THz": {"by_their_mass_alone": 0.014, "in_the_pure_crystal": 6.3}, "3 THz": {"by_their_mass_alone": 0.19, "in_the_pure_crystal": 21}, "4 THz": {"by_their_mass_alone": 1.0}, "6 THz": {"by_their_mass_alone": 1.0, "in_the_pure_crystal": 84}}}, "lowest_resonance": {"frequency_THz": 6.9}, "the_guest's_neighbours": [{"to": "4 Si", "distance_Å": 2.43, "stretching_constant_eV_per_Å2": 1.3}], "Si's_neighbours_in_the_pure_crystal": [{"to": "4 Si", "distance_Å": 2.35, "stretching_constant_eV_per_Å2": 7.7}], "principal_stiffnesses_against_moving_that_atom_alone_eV_per_Å2": {"S": [5.5, 5.5, 5.5], "Si in the pure crystal": [13.1, 13.1, 13.1]}}}, "structure": {"host": {"cell_in_Å": {"r²SCAN": {"a": 5.44}, "HSE06": {"a": 5.432}, "PBEsol": {"a": 5.436}}, "sites_in_r²SCAN": [["Si", "8a", 0.125, 0.125, 0.125]], "origin_choice": 2, "starting_structure": "a measured one from the Crystallography Open Database"}, "the_guest's_place_in_r²SCAN_as_fractions_of_the_cell": [0.125, 0.125, 0.125], "nearby_atoms_in_r²SCAN_in_Å_from_the_guest_with_x_along_a_and_y_in_the_plane_of_a_and_b": [["S", 0.0, 0.0, 0.0], ["Si", 1.41, -1.41, 1.41], ["Si", 1.41, 1.41, -1.41], ["Si", -1.41, 1.41, 1.41], ["Si", -1.41, -1.41, -1.41], ["Si", 0.02, 2.72, 2.72], ["Si", 0.02, -2.72, -2.72], ["Si", -2.72, -2.72, 0.02], ["Si", -2.72, -0.02, 2.72], ["Si", 2.72, 2.72, 0.02], ["Si", 2.72, -0.02, -2.72], ["Si", -0.02, 2.72, -2.72], ["Si", -2.72, 0.02, -2.72], ["Si", -2.72, 2.72, -0.02], ["Si", -0.02, -2.72, 2.72], ["Si", 2.72, -2.72, -0.02], ["Si", 2.72, 0.02, 2.72]]}, "notes": {"on all the methods": ["These values are for this defect alone, spread at random, with no clusters or precipitates. The higher concentrations may be far more than the crystal can dissolve.", "A charged defect comes with free carriers or with other defects that balance its charge, and their own scattering is left out, as is any heat that carriers conduct. For a shallow dopant, the free carriers can scatter more than the dopant does.", "Scattering by the defect's spin, or by its hopping between equivalent distortions, is left out.", "Spin–orbit coupling is left out.", "In r²SCAN, the added resistivity at 1e20 per cm³ changes by 2.4% without the finest mesh of wavevectors, by relaxation times, and by 2.3% if the second neighbours' own force constants come from the strain alone.", "In the small supercell, one k-point leaves a force of up to 0.24 eV/Å in r²SCAN on the structure that was relaxed with several. So the defect feels its periodic images strongly there, and the other methods' differences from r²SCAN are less sure.", "The pure crystal's own force constants and scattering rates were calculated once beforehand, in 83 core-hours, which the runs below leave out.", "VASP prints its BRMIX warning once in a charged cell's first, rough run, since that starts from neutral atoms' density. That one is harmless."], "on r²SCAN": ["Left free, it lost some of the symmetry of r²SCAN's structure in the small supercell, but gained only 6 meV by that. The single k-point lacks that symmetry too and is the likely cause, so it was relaxed again with the symmetry held, and that is the structure used."], "on HSE06": ["Force constants that should be equal differ from their mean by up to 0.59 eV/Å², or 4.1% of a host atom's stiffness, so they are rough.", "Left free, it lost some of the symmetry of r²SCAN's structure in the small supercell, but gained under 1 meV by that. The single k-point lacks that symmetry too and is the likely cause, so it was relaxed again with the symmetry held, and that is the structure used."], "on PBEsol": ["Force constants that should be equal differ from their mean by up to 0.44 eV/Å², or 3.4% of a host atom's stiffness, so they are rough.", "Left free, it lost some of the symmetry of r²SCAN's structure in the small supercell, but gained only 1 meV by that. The single k-point lacks that symmetry too and is the likely cause, so it was relaxed again with the symmetry held, and that is the structure used."]}, "run_times": ["r²SCAN relaxation in VASP, 4 runs (64 to 216 atoms): 846 to 1,961 s each on 32 vCPUs (AMD EPYC, Intel Xeon).", "r²SCAN relaxation in VASP (64 atoms): 77 s on 16 vCPUs (Intel Xeon).", "r²SCAN force constants in VASP, 4 runs (64 atoms): 596 to 1,375 s each on 16 vCPUs (AMD EPYC, Intel Xeon).", "the change in the force constants, and the supercell's stability, 14 runs: 1 to 3 s each on 4 vCPUs (AMD EPYC, Intel Xeon).", "r²SCAN force constants in VASP, 2 runs (216 atoms): 1,605 to 2,602 s each on 32 vCPUs (AMD EPYC, Intel Xeon).", "the change in the force constants, matched between the supercells, 3 runs: 3 to 4 s each on 4 vCPUs (AMD EPYC).", "the T-matrix, and the Boltzmann equation in phono3py, 3 runs: 255 to 490 s each on 16 vCPUs (AMD EPYC).", "the scattering's phase shifts, for any resonances, 3 runs: 135 to 138 s each on 16 vCPUs (AMD EPYC).", "HSE06 relaxation in VASP, 2 runs (64 atoms): 428 to 437 s each on 16 vCPUs (AMD EPYC).", "HSE06 single point, with the orbitals' phases, in VASP (64 atoms): 329 s on 16 vCPUs (AMD EPYC).", "HSE06 force constants in VASP, 5 runs (64 atoms): 834 to 1,292 s each on 16 vCPUs (AMD EPYC, Intel Xeon).", "PBEsol relaxation in VASP, 2 runs (64 atoms): 69 to 115 s each on 16 vCPUs (Intel Xeon).", "PBEsol force constants in VASP, 2 runs (64 atoms): 321 to 557 s each on 16 vCPUs (AMD EPYC)."]}